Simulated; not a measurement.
{"formula": "CrPdAl2", "space_group": "P4/mmm", "property": "relaxed structure and formation energy", "method": {"name": "r²SCAN", "program": "dft", "known_error": "On magnetic metals in our tests, it missed measured formation enthalpies by 0.08 eV per atom and volumes by 2% on average. Its competing phases and elements may have used any of our builds. Put on one zero, their energies agreed within 0.13 meV per atom in nine of ten, but about one magnetic run in fifty ended in another state."}, "notes": ["A learned potential took the relaxation's first steps, and DFT finished it. No distortion of lower symmetry was looked for, except any that an order of spins or orbitals brings, so the crystal may be unstable against one.", "The hull is built from a list of measured and predicted phases of these elements, in the same method. Most of those were relaxed by a learned potential and then loosely by DFT, which in a few left the potential's cell as it was.", "In our tests the cohesive energies of 22 transition metals missed by 0.4 eV per atom on average, and a compound carries its elements' errors in proportion.", "The states at the Fermi level are averaged over about 0.1 eV.", "The formation energy is relative to antiferromagnetic bcc Cr, fcc Pd (ferromagnetic in r²SCAN, unlike the real metal; the moments lower that metal by about 10 meV per Pd atom) and fcc Al.", "Our list of phases has no other structure of this formula, so none was compared.", "r²SCAN puts the magnetic metals Cr, Fe and Co too low in energy beside many of their compounds, so one that has been made can seem unstable, most of all where that element is among its competing phases. In our tests, the formation energies of CoSb, Co₂P, Zr₂Co, HfCo₂, FeGe, FeSi and Cr₃Si lay about 0.1 to 0.2 eV per atom above measured ones, but those of Pt's alloys with Cr or Fe (CrPt₃, FePt, FePt₃ and Fe₃Pt) lay about as far below.", "r²SCAN can give a metal moments that are too large, or that the real one lacks, and can choose the wrong order."], "values": {"formation_energy_eV_per_atom": -0.502, "energy_above_hull_meV_per_atom": 77, "cohesive_energy_eV_per_atom": 4.19, "band_gap_eV": 0.0, "states_at_fermi_level_per_eV_per_atom": 0.28, "unenhanced_sommerfeld_coefficient_mJ_per_K2_per_mol_of_atoms": 0.67, "density_g_per_cm3": 6.14, "volume_Å3_per_atom": 14.35, "magnetic_order": "antiferromagnetic", "kind_of_order_is_decided_in_this_method": true, "net_moment_μB_per_formula_unit": 0.0, "dimensions_of_bonding": 3, "is_polar": false, "nearest_neighbours_Å": {"Cr–Al": 2.65, "Pd–Al": 2.65}, "neighbours": {"Cr": "8 Al at 2.65 Å, 2 Cr at 3.00 Å and 4 Pd at 3.09 Å", "Pd": "8 Al at 2.65 Å, 2 Pd at 3.00 Å and 4 Cr at 3.09 Å", "Al": "4 Cr at 2.65 Å, 4 Pd at 2.65 Å and 6 Al (2 at 3.00 and 4 at 3.09 Å)"}, "lowest_mixture_of_other_formulas": [{"formula": "CrAl", "space_group": "Pm-3m", "share_of_atoms": 0.5, "formation_energy_eV_per_atom": -0.232, "structure_is_by_analogy": true}, {"formula": "PdAl", "space_group": "P2_13", "share_of_atoms": 0.5, "formation_energy_eV_per_atom": -0.926, "structure_is_from": "the Materials Project"}], "energy_above_that_mixture_meV_per_atom": 77}, "structure": {"cell": {"a": 4.372, "c": 3.004}, "sites": [["Cr", "1a", 0, 0, 0], ["Pd", "1c", 0.5, 0.5, 0], ["Al", "2e", 0, 0.5, 0.5]], "relaxed_in": "r²SCAN", "before_relaxation": {"source": "a calculated one from the Alexandria database", "space_group": "P4/mmm", "cell": {"a": 4.204, "c": 3.174}, "sites": [["Cr", "1a", 0, 0, 0], ["Pd", "1c", 0.5, 0.5, 0], ["Al", "2e", 0, 0.5, 0.5]]}}, "notes_on_the_results": {"notes": ["Its electrons could fill whole bands, but these overlap the next by at least 1.97 eV."]}, "run_times": {"relaxation_and_ground_state": ["The learned potential PET-OMat, first guess at the structure, which DFT may not use (4 atoms): 11 s on 4 vCPUs (AMD EPYC).", "r²SCAN single point, 19 runs: from 7 s (4 atoms, 588 k-points, light settings) to 28 s (16 atoms, 128 k-points, spin-polarised, light settings) on 4 vCPUs, summing to 4.2 min.", "r²SCAN single point (16 atoms, 144 k-points, spin-polarised, light settings): 6 s on 16 vCPUs (AMD EPYC).", "r²SCAN relaxation, 3 runs (4 atoms, spin-polarised): from 11 s (686 k-points, 4 steps) to 18 s (648 k-points, 9 steps) on 4 vCPUs (AMD EPYC), summing to 40 s.", "r²SCAN relaxation, 6 runs (spin-polarised): from 8 s (8 atoms, 7×7×7 k-mesh, 6 steps) to 23 s (16 atoms, 180 k-points, 6 steps) on 16 vCPUs (AMD EPYC), summing to 71 s.", "r²SCAN single point with band energies (8 atoms, 768 k-points, bands at 193 k-points, spin-polarised): 10 s on 16 vCPUs (AMD EPYC).", "Together these used 44 vCPU-minutes."]}}